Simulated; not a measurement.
{"title": "N in place of As, by its depth in GaAs(111)B-2×2", "sort": "surface segregation", "process": "epitaxy on GaAs from the vapour, or its doping, pretreatment or contamination", "equation": "N (deep) + As (shallow) → N (shallow) + As (deep)", "surface": "GaAs(111)B-2×2: one As trimer and one rest atom in each 2×2 unit. It is clean.", "series": [{"series": "surface segregation, as the dopant changes (its sublattice: anion sites; crystal: GaAs; face: (111)B-2×2; cover: none)", "what_changes": "the dopant", "here": "N"}, {"series": "surface segregation, as the face changes (dopant: N; its sublattice: anion sites; crystal: GaAs; cover: none)", "what_changes": "the face", "here": "(111)B-2×2"}], "method": {"slab": "The slab has 10 atomic layers, and was built at the bulk's r²SCAN+rVV10 lattice constants. Its lowest two layers are held, as is the underside's ending of H on three dangling bonds in four and AsH₃ on the fourth. The top's reconstruction and cover were chosen, and weren't tested against others. The dopant was relaxed from the lattice's sites. No other form, such as an interstitial, was searched for. For this record DFT relaxed all but the 45 held atoms of the slab's 150 (Ga₆₀As₇₁NH₁₈), in a periodic cell of 13.83 by 13.83 Å at 60° (1.66 nm²) that is 32.5 Å high.", "dft": "Plane-wave PAW DFT in our DFT code, with a cutoff of 510 eV (around which the plane waves fade out), a 2×2 mesh of k-points shifted from Γ by 0.5 and 0.5 of a step, Gaussian smearing of 0.02 eV and a dipole correction. Structures were converged on r²SCAN+rVV10's own forces, to 0.03 eV/Å unless a doubt says otherwise, by our optimiser, in which a learned potential only chooses the next point. Each energy is then a single point with a search for lower electronic states, magnetic ones included. The values in HSE06-D3(BJ), rev-vdW-DF2, RPBE and ωB97M-V are such single points on r²SCAN+rVV10's structures, and not those methods' own minima or saddles. RPBE has no dispersion term, so can put a state that dispersion binds, as it does a large adsorbed molecule, far too high.", "search": "Each slab was relaxed by DFT from the built lattice, with no search for rebuilt forms, so a lower form may exist."}, "known_errors": ["This sort of step missed our check against measurements. Against 6 measured segregation enthalpies on Si(001) and Ge(001), r²SCAN+rVV10 was off by 0.29 eV on average (53% of their mean size), and too low in 4. On the same structures the error was 0.30 eV (53%) in HSE06-D3(BJ), 0.26 eV (47%) in rev-vdW-DF2, 0.28 eV (51%) in RPBE. Of 9 differences over 0.3 eV between those cases, r²SCAN+rVV10 had the right sign in 8, and was off by 0.39 eV (72%) on average. The references are all one laboratory's, from growth that may not have reached equilibrium, and no compound was checked.", "On our structures, mostly of non-metals, VASP's single points repeated 133 of r²SCAN+rVV10's barriers to 0.008 eV on average (1% of their mean size), and 159 reaction energies to 0.012 eV (1%). A finer k-mesh moved such values by under 0.01 eV on average (under 1%), and by 0.17 eV at most.", "Segregation energies can depend more on the k-mesh than that average, where the dopant gives a carrier. A dopant can also give its carrier to the surface's own states, and its energy then needn't have levelled off by the deep reference's layer.", "Energies are electronic ones, extrapolated to no smearing, with no zero-point, thermal or entropy terms and no spin–orbit coupling. They hold for this slab and coverage, and the slab's size wasn't varied for this case."], "values": [{"quantity": "segregation energy to an adatom's place", "definition": "The neutral slab's energy with the N atom there, less that with it in the fifth atomic layer, so it's negative where the shallower site is favoured. There is one N atom to 166 Å² of the face, so neither state is the dilute bulk's. Where a layer has several such sites, the lowest counts.", "eV": {"r²SCAN+rVV10": 0.54, "HSE06-D3(BJ)": 0.37, "rev-vdW-DF2": 0.72, "RPBE": 0.77, "ωB97M-V": 0.5}, "agreement": "The slab's 4 methods with dispersion agree on the sign, and span 0.35 eV, or 65% of r²SCAN+rVV10's value. RPBE, without dispersion, has the same sign as r²SCAN+rVV10."}, {"quantity": "segregation energy to the top atomic layer (a site that bears an adatom)", "definition": "As for the value before, at this site.", "eV": {"r²SCAN+rVV10": 0.07, "HSE06-D3(BJ)": 0.04, "rev-vdW-DF2": 0.06, "RPBE": 0.03, "ωB97M-V": 0.07}, "agreement": "The slab's 4 methods with dispersion agree on the sign, and span 0.03 eV."}, {"quantity": "segregation energy to the top atomic layer (a threefold site)", "definition": "As for the value before, at this site.", "eV": {"r²SCAN+rVV10": -0.24, "HSE06-D3(BJ)": -0.27, "rev-vdW-DF2": -0.12, "RPBE": -0.29, "ωB97M-V": -0.17}, "agreement": "The slab's 4 methods with dispersion agree on the sign, and span 0.15 eV, or 63% of r²SCAN+rVV10's value. RPBE, without dispersion, has the same sign as r²SCAN+rVV10."}, {"quantity": "segregation energy to the third atomic layer", "definition": "As for the value before, at this site.", "eV": {"r²SCAN+rVV10": -0.47, "HSE06-D3(BJ)": -0.49, "rev-vdW-DF2": -0.42, "RPBE": -0.42, "ωB97M-V": -0.49}, "agreement": "The slab's 4 methods with dispersion agree on the sign, and span 0.07 eV, or 15% of r²SCAN+rVV10's value. RPBE, without dispersion, has the same sign as r²SCAN+rVV10."}], "states": {"about": "All of these are r²SCAN+rVV10's, unless a key names another method. An atom's number is its place in the cell, and a bonded neighbour is any atom within about 1.3 times the sum of the covalent radii, which at a saddle can be a mere contact. Bader's charges are left out where their basins were doubtful, and on a slab with covalent bonds between like atoms, where their signs can mislead. Löwdin's are on another scale, and are too positive by the electrons that their orbitals miss, as their mean shows. A slab's gap and edges are those of the whole thin slab at its k-points, surface states and underside included, so they aren't the material's own. Those points omit Γ, so they can overstate even the slab's gap, and serve only to compare states. The dipole is the whole cell's, and is positive where its positive end is on top.", "each": [{"state": "N in an adatom's place", "formula": "Ga₆₀As₇₁NH₁₈", "forms_relaxed_by_dft": 1, "bonded_neighbours_Å": {"N147": "As7 1.90, As146 1.92, As145 1.92"}, "loewdin_charges_e": {"N147": -0.67, "mean of all atoms": 0.03}, "gap_eV": {"r²SCAN+rVV10": 1.72, "HSE06-D3(BJ)": 2.1}, "band_edges_from_the_vacuum_eV": {"r²SCAN+rVV10": {"highest_filled": -5.21, "lowest_empty": -3.48}, "HSE06-D3(BJ)": {"highest_filled": -5.38, "lowest_empty": -3.27}}, "dipole_e_Å": -1.52, "positions_Å": "As7 8.14 5.87 22.66; As145 8.18 3.35 24.87; As146 10.30 4.58 24.87; N147 8.55 5.17 24.38"}, {"state": "N in the top atomic layer (a site that bears an adatom)", "formula": "Ga₆₀As₇₁NH₁₈", "forms_relaxed_by_dft": 1, "bonded_neighbours_Å": {"N7": "As147 1.94, Ga18 2.02, Ga21 2.13, Ga19 2.14"}, "loewdin_charges_e": {"N7": -0.69, "mean of all atoms": 0.03}, "gap_eV": {"r²SCAN+rVV10": 1.55, "HSE06-D3(BJ)": 1.93}, "band_edges_from_the_vacuum_eV": {"r²SCAN+rVV10": {"highest_filled": -5.27, "lowest_empty": -3.72}, "HSE06-D3(BJ)": {"highest_filled": -5.44, "lowest_empty": -3.51}}, "dipole_e_Å": -1.57, "positions_Å": "N7 8.15 5.85 22.48; Ga18 9.08 4.25 21.67; Ga19 6.05 5.81 22.08; Ga21 9.24 7.64 22.08; As147 8.30 5.59 24.40"}, {"state": "N in the top atomic layer (a threefold site)", "formula": "Ga₆₀As₇₁NH₁₈", "forms_relaxed_by_dft": 1, "bonded_neighbours_Å": {"N5": "Ga15 1.90, Ga17 1.90, Ga19 1.90"}, "loewdin_charges_e": {"N5": -0.81, "mean of all atoms": 0.03}, "gap_eV": {"r²SCAN+rVV10": 1.64, "HSE06-D3(BJ)": 2.02}, "band_edges_from_the_vacuum_eV": {"r²SCAN+rVV10": {"highest_filled": -5.22, "lowest_empty": -3.58}, "HSE06-D3(BJ)": {"highest_filled": -5.39, "lowest_empty": -3.37}}, "dipole_e_Å": -1.52, "positions_Å": "N5 4.61 3.99 22.48; Ga15 5.54 2.38 22.10; Ga17 2.75 3.99 22.10; Ga19 5.54 5.61 22.10"}, {"state": "N in the third atomic layer", "formula": "Ga₆₀As₇₁NH₁₈", "forms_relaxed_by_dft": 2, "bonded_neighbours_Å": {"N30": "Ga18 1.97, Ga40 2.05, Ga44 2.06, Ga41 2.06"}, "loewdin_charges_e": {"N30": -0.72, "mean of all atoms": 0.03}, "gap_eV": {"r²SCAN+rVV10": 1.48, "HSE06-D3(BJ)": 1.87}, "band_edges_from_the_vacuum_eV": {"r²SCAN+rVV10": {"highest_filled": -5.3, "lowest_empty": -3.81}, "HSE06-D3(BJ)": {"highest_filled": -5.46, "lowest_empty": -3.59}}, "dipole_e_Å": -1.58, "positions_Å": "Ga18 9.22 3.99 21.33; N30 9.22 3.99 19.35; Ga40 10.21 2.28 18.79; Ga41 7.25 3.99 18.79; Ga44 10.21 5.70 18.79"}, {"state": "N in the fifth atomic layer", "formula": "Ga₆₀As₇₁NH₁₈", "forms_relaxed_by_dft": 2, "bonded_neighbours_Å": {"N53": "Ga41 2.05, Ga65 2.05, Ga64 2.06, Ga67 2.07"}, "loewdin_charges_e": {"N53": -0.71, "mean of all atoms": 0.03}, "gap_eV": {"r²SCAN+rVV10": 1.47, "HSE06-D3(BJ)": 1.87}, "band_edges_from_the_vacuum_eV": {"r²SCAN+rVV10": {"highest_filled": -5.3, "lowest_empty": -3.83}, "HSE06-D3(BJ)": {"highest_filled": -5.47, "lowest_empty": -3.59}}, "dipole_e_Å": -1.58, "positions_Å": "Ga41 6.87 3.99 18.29; N53 6.90 3.99 16.24; Ga64 7.89 2.30 15.59; Ga65 4.98 3.99 15.53; Ga67 7.89 5.69 15.59"}]}, "run_times": ["r²SCAN+rVV10 relaxation in our DFT code, with the learned potential PET-MAD choosing the steps, 7 runs (150 atoms): 189 to 601 s each on 32 vCPUs (AMD EPYC, Intel Xeon).", "r²SCAN+rVV10 single point in our DFT code, with a search for lower electronic states, 7 runs (150 atoms): 219 to 867 s each on 32 vCPUs (AMD EPYC, AMD EPYC 9755, Intel Xeon).", "rev-vdW-DF2 single point in our DFT code, with a search for lower electronic states, 5 runs (150 atoms): 158 to 227 s each on 32 vCPUs (AMD EPYC).", "RPBE single point in our DFT code, with a search for lower electronic states, 5 runs (150 atoms): 194 to 585 s each on 32 vCPUs (AMD EPYC, Intel Xeon).", "a run of our DFT code that needed more memory, 10 runs (150 atoms): 499 to 2,175 s each on 32 vCPUs (AMD EPYC, Intel Xeon).", "HSE06-D3(BJ) single point in our DFT code, with a search for lower electronic states, 5 runs (150 atoms): 57 to 64 s each on one H100.", "ωB97M-V single point in our DFT code, with a search for lower electronic states, 5 runs (150 atoms): 190 to 199 s each on one H100."]}